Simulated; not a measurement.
{"formula": "LiTaO3", "space_group": "R3c", "property": "point defect", "of": {"defect": "Zr on Li's site"}, "method": {"name": "DD-RSH-CAM supercell at one k-point, with the atoms relaxed from where r²SCAN left them after a search in PBEsol, and corrected for its size, with r²SCAN's changes of energy in a larger supercell of 190 atoms", "program": "VASP 6.6.1, with our DFT code for the band gap and the permittivities, and pydefect 0.10.1 for the correction", "known_error": "Only four levels of V to Ni in semiconductors were checked, which were 0.5 eV from measured ones on average and up to 1.2; those tests had no larger supercell, no relaxation in the hybrid and no 4d or 5d guest. This method failed a later check on impurities of many sorts, though it would have passed without the cases in Ge. It missed 6 of 24 measured levels, and we allowed at most a fifth. With each missed one put at a band edge, it was off by 19% of the gap on average, and a guess of mid-gap by 28%. That leaves out 82 more, which it hadn't settled or hadn't been run for. Of the 17 in hosts other than Ge it missed 3, and was off by 14%, against that guess's 25%."}, "notes": ["Charges from +3 to +1 were calculated, in a supercell of 80 atoms whose images lie 10.3 Å apart. There, at one mean-value k-point, away from Γ, VASP relaxed 13 defect structures with PBEsol, and then, with r²SCAN, the best at each charge that the defect held. A relaxation stops, often at its first step in the second functional, once it is predicted to gain under 4 meV more in the first or 8 meV in the second, and that gain is counted. One that runs out of steps may have up to 50 meV left. The size correction (after Kumagai and Oba) uses a static permittivity of 33 to 39 by axis.", "VASP then relaxed the perfect cell and three of the defect's structures in DD-RSH-CAM, on the same lattice. The perfect cell's atoms moved by up to 0.04 Å, which gained 0.32 eV, and the defect's structures were given the same moves beforehand. The valence-band top is the perfect cell's highest level, moved by r²SCAN's step from its k-point to the true top. The gap of 6.68 eV is DD-RSH-CAM's by our DFT code on r²SCAN's structure, plus the 0.10 eV by which relaxing widened it at the cell's k-point. These values leave out spin–orbit coupling, which narrows the ground state's gap by 0.13 eV. DD-RSH-CAM's share of exact exchange falls from 100% at short range to 22% at long range, which is the inverse of the crystal's electronic permittivity, and is half way between at 0.3 Å. Where a band edge is made of d levels whose shell isn't full, DD-RSH-CAM's gap can be far too wide: by 1 to 3 eV in the monoxides from MnO to NiO (Liu et al., 2020, J. Phys.: Condens. Matter 32, 015502). In our tests it is 0.7 eV too wide in TiO₂, whose shell is empty, and in LiCoO₂, whose cobalt has no moment, it is 6.5 eV where HSE06 gives 4.2.", "Where Zr has a partly filled d or f shell, its levels are less sure, since its starting structures and spins come from semilocal functionals, and a hybrid too can misplace such a shell.", "Each charge's spin was chosen at a k-point that splits degenerate levels, and in PBEsol unless another came close there, so a higher one may be the true one. Only the nearest neighbours are listed, so longer bonds may be left out.", "The remaining notes are on the crystal's structure and ground state.", "In a wide-gap oxide of Ti, V, Nb, Ta, Mo or W, the gap in r²SCAN is typically 0 to 15% below the measured edge of absorption, by our tests.", "With spin–orbit coupling a gap in r²SCAN is usually too narrow, so it needn't be nearer the real one than the gap without."], "caution": "Some of these results are doubtful; see the notes after them.", "values": {"host_band_gap_eV": 6.68, "stable_charges": [3, 1, 0], "further_charges_may_be_stable": true, "transition_levels": [{"charges": "+3/+1", "above_valence_band_eV": 5.63, "below_conduction_band_eV": 1.06}, {"charges": "+1/0", "above_valence_band_eV": null, "below_conduction_band_eV": null}]}, "structure": {"cell": {"a": 5.136, "c": 13.8}, "sites": [["Li", "6a", 0, 0, 0], ["Ta", "6a", 0, 0, 0.2168], ["O", "18b", 0.0471, 0.3437, 0.2856]], "relaxed_in": "r²SCAN", "starting_structure": "a measured one from the Crystallography Open Database"}, "ground_state": {"method": "r²SCAN", "program": "our DFT code", "energy_above_hull_meV_per_atom": 0, "magnetic_order": "none"}, "notes_on_the_results": {"notes": ["With r²SCAN, VASP also relaxed the states that are stable or nearly so in a larger supercell, of 190 atoms whose images lie 13.7 Å apart, and corrected them likewise. That changed their energies by +0.13 eV at +3, +0.07 eV at +2 and −0.05 eV at +1. DD-RSH-CAM wasn't run in that cell, and its energies at those charges are given the same changes. A still larger cell might move a level by up to as much again, either way.", "As the Fermi level rises through the gap, the defect's charge goes from +3 to +1, then 0. (+3/+1) lies 5.63 eV above the valence-band top and 1.06 eV below the conduction-band bottom. It takes more than one electron at once, but there the charge +2 lies 0.02 eV higher, so near that a negative U isn't shown. (+1/0) isn't settled: at a charge of 0, its electron might trap itself in so polar a crystal, and no distortion that would trap it was calculated. It isn't known whether the defect can turn negative.", "Counting from the valence-band top, the study from r²SCAN's energies, in HSE06's gap of 5.4 eV, has (+3/+2) at 4.76 eV; (+2/+1) at 4.85 eV; (+1/0) not settled. That puts (+3/+2) 0.62 eV and (+2/+1) 0.54 eV below HSE06's conduction-band bottom. That study's energy at a charge of +2 isn't plain r²SCAN's, whose self-interaction tends to spread a carrier. The trapped electron's energy is taken from its orbital, as calculated in the same structure without that carrier. Not all of that study's levels are settled.", "At a charge of +3, it has 6 O at 2.03 to 2.18 Å, where Li had 6 O at 2.06 to 2.29 Å. At a charge of +1, it has 6 O at 2.08 to 2.27 Å, where Li had 6 O at 2.06 to 2.29 Å, and lies 0.3 Å off the site.", "The defect's own relaxation in DD-RSH-CAM gained 0.12 eV at +3, 0.12 eV at +2 and 0.13 eV at +1. With self-interaction taken out, the study in r²SCAN traps an electron 0.62 eV from the conduction-band bottom, at a charge of +2. Methods can differ by half an eV or more on such a carrier, even on one structure.", "The following capture's numbers are only for information, and aren't settled, since one of its two states isn't counted as stable. At a charge of +1 the defect can capture a hole from the valence-band top, which frees 5.60 eV. Its luminescence isn't settled, since a carrier has a wide orbital, which in so small a cell gains too much by exchange with itself, so these numbers are only for information. The atoms then move, by 5.6 amu^½ Å in mass-weighted distance, and give 1.06 eV to phonons, so the emission peaks at 4.54 eV. Of that relaxation, 0.34 eV is the correction for the cell's size, mostly for the ions' polarisation beyond it. The motion and its forces are only those within the cell. By the forces that set off that motion, the phonons' mean energy is 65 meV, and so the Huang–Rhys factor is 16. That makes the band 0.62 eV wide at half its height in the cold, and 0.67 eV at 300 K. The two states' parabolas cross 4.9 eV up, which is the classical barrier to capture without light. Any error in DD-RSH-CAM's gap passes into these energies. This capture is at the level (+2/+1), 5.60 eV above the valence-band top and 1.08 eV below the conduction-band bottom. That isn't among the levels above, since the state at a charge of +2 misses being stable by 0.02 eV where it comes nearest. In that state, with one unpaired electron and 72% of the atoms' spin on six Ta, it has 6 O at 2.02 to 2.18 Å, where Li had 6 O at 2.06 to 2.29 Å.", "The functionals HSE06 and DD-RSH-CAM agree that this defect can turn positive (a donor level), and that it is stable at a charge of +3, +1 and 0. A level counts here however deep it is, and needn't dope the crystal. Further charges may be stable in each. The defect has no settled list of charges in r²SCAN. The one level that can be compared is (+3/+1): HSE06 and DD-RSH-CAM put it 89% and 84% of the way up their gaps, and differ by 5% of the gap. Levels that aren't settled in r²SCAN, HSE06 or DD-RSH-CAM are left out of this comparison, and the functionals may differ more on those. These results aren't independent: each hybrid starts from r²SCAN's structures and spins and tries no other charge, and r²SCAN takes HSE06's band edges.", "The remaining notes are on the crystal's structure and ground state.", "Learned potentials relaxed some other structures of this formula and put them higher, and DFT didn't calculate them, so one may still be lower."]}, "run_times": {"this_property": ["Our DFT code, r²SCAN DFPT permittivity and Born charges with their ground state (10 atoms, 108 k-points, further k-points of its own for the field's response): 15 s on 4 vCPUs (AMD EPYC 7R43).", "Our DFT code, RPA@r²SCAN dielectric matrix at one q-point with its ground state (10 atoms, 4 k-points, 943 empty bands, 150 eV screening cutoff): 4 s on 16 vCPUs (AMD EPYC).", "Our DFT code, DD-RSH-CAM single point (10 atoms, 4×4×4 k-mesh): 23 s on 16 vCPUs (Intel Xeon).", "Our DFT code, DD-RSH-CAM's screened stand-in single point with band energies (10 atoms, 4×4×4 k-mesh, bands at 3 k-points): 14 s on 16 vCPUs (AMD EPYC).", "Our DFT code, r²SCAN single point (10 atoms, 108 k-points): 4 s on 4 vCPUs (Intel Xeon 6975P-C).", "Our DFT code, HSE06 single point with band energies (10 atoms, 4×4×4 k-mesh, bands at 3 k-points): 14 s on 16 vCPUs (Intel Xeon).", "Our DFT code, r²SCAN single point with band energies (10 atoms, 6×6×6 k-mesh, bands at 4 k-points): 6 s on 4 vCPUs (AMD EPYC 9R45).", "Our DFT code, r²SCAN DFPT Γ-point phonons, permittivity and Born charges with their ground state (10 atoms, 108 k-points, further k-points of its own for the field's response): 42 s on 4 vCPUs (Intel Xeon Platinum 8259CL).", "pydefect, finite-size charge corrections, 31 runs: 2 to 3 s each on 4 vCPUs (AMD EPYC), summing to 71 s.", "Its runs, timed or not, include those on the perfect crystal, and the semilocal search for the defect's structures."]}}